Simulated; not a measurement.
{"series": "Reduction of Sn(IV) with 1 × L, at a net charge of −2, to Sn(II), with a proton for each electron", "what_changes": "the ligand L", "about": "These values are gathered from the members' own records, and the series may have further members that aren't given here. A pair of members is compared in the methods that have both. The methods disagree on it if two put it in opposite orders, each by more than any stated margin, and it's otherwise too close to tell if one is within that margin. Signs are counted likewise. A percentage is null where the mean size is within the margin. Agreement between methods doesn't show that they're right.", "quantities": [{"quantity": "standard potential against the hydrogen electrode, in V, with 12 outer waters", "methods_and_checks": ["Single points in def2-TZVPD and SMD water, with any CCSD(T) in a local approximation (DLPNO) and near its basis limit, on B3LYP-D4's structures and vibrations of the lowest forms that a learned potential proposed, at 25 °C. Any CCSD(T) has ωB97M-V's outer waters. All methods share their arrangements, which scatter by about 6 kJ/mol a solute, so small differences between members may be chance. Against 76 potentials that were measured, or follow from measured constants, ωB97M-V's values with 12 outer waters were 0.20 V off on average (34% of their mean size), with a mean error of +0.12. The other methods' average misses were: PBE0-D3(BJ) 0.19, r²SCAN-D4 0.31, CCSD(T) 0.08 (on 12). Between like-charged cases that differ only in the ion or the ligand, the 104 changes were off by 35% of their measured mean size, and 96% of the 83 of 0.2 V or more had the right sign. Within one oxidation state, the 46 changes were off by 14% of their measured mean size, and 100% of the 35 of 0.2 V or more had the right sign. The check of ωB97M-V, whose marks were 0.3 V, 50% and 85%, was passed."], "members": [{"member": "catecholate", "note": "[Sn(C₆H₄O₂)(OH)₄]²⁻ + 2 H⁺ + 2 e⁻ ⇌ [Sn(C₆H₄O₂)(OH)₂]²⁻ + 2 H₂O.", "ωB97M-V": -0.23, "PBE0-D3(BJ)": -0.11, "r²SCAN-D4": -0.25, "CCSD(T)": -0.27}, {"member": "citrate", "note": "[Sn(C₆H₅O₇)(OH)₃]²⁻ + 2 H⁺ + 2 e⁻ ⇌ [Sn(C₆H₄O₇)(H₂O)]²⁻ + 2 H₂O.", "ωB97M-V": 0.12, "PBE0-D3(BJ)": 0.2, "r²SCAN-D4": 0.04}, {"member": "oxalate", "note": "[Sn(C₂O₄)(OH)₄]²⁻ + 2 H⁺ + 2 e⁻ ⇌ [Sn(C₂O₄)(OH)₂]²⁻ + 2 H₂O.", "ωB97M-V": -0.06, "PBE0-D3(BJ)": 0.06, "r²SCAN-D4": -0.09, "CCSD(T)": -0.12}, {"member": "phosphate", "note": "[Sn(HPO₄)(OH)₄(H₂O)]²⁻ + 2 H⁺ + 2 e⁻ ⇌ [Sn(HPO₄)(OH)₂]²⁻ + 3 H₂O.", "ωB97M-V": 0.08, "PBE0-D3(BJ)": 0.2, "r²SCAN-D4": 0.01, "CCSD(T)": 0.06}], "agreement": {"margin": 0.05, "all methods": {"on_each_member's_sign": {"agree": 1, "disagree": 1, "too_close_to_tell": 2}, "on_each_pair's_order": {"agree": 5, "disagree": 0, "too_close_to_tell": 1}}, "PBE0-D3(BJ) against ωB97M-V": {"on_each_member's_sign": {"agree": 3, "disagree": 1}, "on_each_pair's_order": {"agree": 5, "disagree": 0, "too_close_to_tell": 1}, "mean_difference": 0.11, "mean_absolute_difference_as_percent_of_the_mean_size": 89.8, "mean_absolute_difference_in_changes_between_members_as_percent_of_their_mean_size": 10.1}, "r²SCAN-D4 against ωB97M-V": {"on_each_member's_sign": {"agree": 2, "disagree": 0, "too_close_to_tell": 2}, "on_each_pair's_order": {"agree": 5, "disagree": 0, "too_close_to_tell": 1}, "mean_difference": -0.05, "mean_absolute_difference_as_percent_of_the_mean_size": 40.8, "mean_absolute_difference_in_changes_between_members_as_percent_of_their_mean_size": 18.5}, "CCSD(T) against ωB97M-V": {"on_each_member's_sign": {"agree": 3, "disagree": 0}, "on_each_pair's_order": {"agree": 3, "disagree": 0}, "mean_difference": -0.04, "mean_absolute_difference_as_percent_of_the_mean_size": 32.4, "mean_absolute_difference_in_changes_between_members_as_percent_of_their_mean_size": 12.9}}}, {"quantity": "standard potential against the hydrogen electrode, in V, with no outer waters", "methods_and_checks": ["Single points in def2-TZVPD and SMD water, with any CCSD(T) in a local approximation (DLPNO) and near its basis limit, on B3LYP-D4's structures and vibrations of the lowest forms that a learned potential proposed, at 25 °C. Each species' form was chosen by ωB97M-V, allowing for outer waters, and so needn't be its lowest without them, or in another method. Against 76 potentials that were measured, or follow from measured constants, ωB97M-V's values with no outer waters were 0.47 V off on average (83% of their mean size), with a mean error of +0.43. The other methods' average misses were: PBE0-D3(BJ) 0.36, r²SCAN-D4 0.27, LC-ωPBE-D3(BJ) 0.44, CCSD(T) 0.29 (on 12). Between like-charged cases that differ only in the ion or the ligand, the 104 changes were off by 29% of their measured mean size, and 99% of the 83 of 0.2 V or more had the right sign. Within one oxidation state, the 46 changes were off by 18% of their measured mean size, and 100% of the 35 of 0.2 V or more had the right sign. The check of ωB97M-V, whose marks were 0.3 V, 50% and 85%, was missed."], "members": [{"member": "catecholate", "note": "[Sn(C₆H₄O₂)(OH)₄]²⁻ + 2 H⁺ + 2 e⁻ ⇌ [Sn(C₆H₄O₂)(OH)₂]²⁻ + 2 H₂O.", "ωB97M-V": -0.13, "PBE0-D3(BJ)": -0.05, "r²SCAN-D4": -0.19, "LC-ωPBE-D3(BJ)": -0.22, "CCSD(T)": -0.16}, {"member": "citrate", "note": "[Sn(C₆H₅O₇)(OH)₃]²⁻ + 2 H⁺ + 2 e⁻ ⇌ [Sn(C₆H₄O₇)(H₂O)]²⁻ + 2 H₂O.", "ωB97M-V": 0.14, "PBE0-D3(BJ)": 0.17, "r²SCAN-D4": 0.02, "LC-ωPBE-D3(BJ)": 0.02}, {"member": "fluoride", "note": "[SnF(OH)₅]²⁻ + 2 H⁺ + 2 e⁻ ⇌ [SnF(OH)₃]²⁻ + 2 H₂O.", "ωB97M-V": -0.13, "PBE0-D3(BJ)": -0.06, "r²SCAN-D4": -0.21, "LC-ωPBE-D3(BJ)": -0.21, "CCSD(T)": -0.19}, {"member": "oxalate", "note": "[Sn(C₂O₄)(OH)₄]²⁻ + 2 H⁺ + 2 e⁻ ⇌ [Sn(C₂O₄)(OH)₂]²⁻ + 2 H₂O.", "ωB97M-V": 0.03, "PBE0-D3(BJ)": 0.1, "r²SCAN-D4": -0.05, "LC-ωPBE-D3(BJ)": -0.06, "CCSD(T)": -0.02}, {"member": "phosphate", "note": "[Sn(HPO₄)(OH)₄(H₂O)]²⁻ + 2 H⁺ + 2 e⁻ ⇌ [Sn(HPO₄)(OH)₂]²⁻ + 3 H₂O.", "ωB97M-V": 0.17, "PBE0-D3(BJ)": 0.23, "r²SCAN-D4": 0.06, "LC-ωPBE-D3(BJ)": 0.1, "CCSD(T)": 0.16}], "agreement": {"margin": 0.05, "all methods": {"on_each_member's_sign": {"agree": 2, "disagree": 1, "too_close_to_tell": 2}, "on_each_pair's_order": {"agree": 8, "disagree": 0, "too_close_to_tell": 2}}, "PBE0-D3(BJ) against ωB97M-V": {"on_each_member's_sign": {"agree": 3, "disagree": 0, "too_close_to_tell": 2}, "on_each_pair's_order": {"agree": 8, "disagree": 0, "too_close_to_tell": 2}, "mean_difference": 0.062, "mean_absolute_difference_as_percent_of_the_mean_size": 51.7, "mean_absolute_difference_in_changes_between_members_as_percent_of_their_mean_size": 12.6}, "r²SCAN-D4 against ωB97M-V": {"on_each_member's_sign": {"agree": 3, "disagree": 0, "too_close_to_tell": 2}, "on_each_pair's_order": {"agree": 8, "disagree": 0, "too_close_to_tell": 2}, "mean_difference": -0.09, "mean_absolute_difference_as_percent_of_the_mean_size": 75.0, "mean_absolute_difference_in_changes_between_members_as_percent_of_their_mean_size": 17.2}, "LC-ωPBE-D3(BJ) against ωB97M-V": {"on_each_member's_sign": {"agree": 3, "disagree": 0, "too_close_to_tell": 2}, "on_each_pair's_order": {"agree": 8, "disagree": 0, "too_close_to_tell": 2}, "mean_difference": -0.09, "mean_absolute_difference_as_percent_of_the_mean_size": 75.0, "mean_absolute_difference_in_changes_between_members_as_percent_of_their_mean_size": 12.6}, "CCSD(T) against ωB97M-V": {"on_each_member's_sign": {"agree": 3, "disagree": 0, "too_close_to_tell": 1}, "on_each_pair's_order": {"agree": 5, "disagree": 0, "too_close_to_tell": 1}, "mean_difference": -0.0375, "mean_absolute_difference_as_percent_of_the_mean_size": 32.6, "mean_absolute_difference_in_changes_between_members_as_percent_of_their_mean_size": 16.0}}}]}